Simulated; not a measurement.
{"material": "amorphous SiO₂/largely crystalline HfO₂ with an oxide layer of 50% Ta and 50% Y", "family": "dipole layers between amorphous silica and largely crystalline hafnia", "design": {"dopant": "Y", "codopant": "Ta", "share": 50}, "added_cations_1e14_per_cm2": {"Ta": 3.63, "Y": 3.63}, "method": "Learned potentials made this structure. NEP89 quenched the two films, and PET-MAD relaxed them, and then, with every mass set to 25 u, melted the middle of the stack at 5000 K, held it at 3200 K for 4.5 ps, cooled it to 1400 K in 9 ps and then to 100 K, and relaxed it. r²SCAN at 500 eV (PAW, Γ point, dipole correction) then relaxed it for up to 12 steps, towards 0.12 eV/Å. Atoms tagged 0 stayed where the potentials put them, and those tagged 2 moved as one body. The undoped stacks' and crystalline oxides' values were calculated beforehand in the DFT code, with the same PAW files. A threshold shift is the vacuum step of a blank, which is the same stack with a layer of HfO₂, less this stack's.", "check_against_measurements": "This method missed its check: for six elements, differences between mean shifts were 0.32 V off, where 0.25 was allowed and predicting no change gives 0.44. That supports a large change's direction, and not its size. The other quantities are unchecked. Measured with Y alone, in other stacks: −0.14 V for 0.1 nm of its oxide, and −0.22 V for 0.7 nm (Zheng et al., IEEE Transactions on Electron Devices, 2022).", "limits": "There is no silicon channel, gate metal or fixed charge, and the layer was put at the interface by hand. The potentials have no explicit long-range electrostatics. PET-MAD's energies favour large dipoles more than r²SCAN's do, so it probably exaggerates differences between layers. The slab's free faces can set its gap. The melt's height is fixed by an assumed volume for each oxide, which the added thickness mostly repeats.", "note": "This is one small glass. Its step scatters from glass to glass by 0.6 to 1.2 V, depending on the layer, so only the mean of many is a prediction. A state's shares are as the DFT code divides it among the atoms, and another division would give other shares.", "zero_of_the_shifts": "The blank only adds HfO₂ to HfO₂, which should shift nothing, yet its vacuum step lies 0.26 ± 0.05 V from that of the stack with no layer, for an unknown cause. So the zero of these shifts is unsure by about that much, and those from the blank were mostly more negative than the measured ones. This layer's mean shift is negative from the blank and positive from the stack with no layer, so the calculation doesn't show which way it moves a threshold.", "threshold_shift_of_all_cells_V": {"mean": -0.255, "standard_error": 0.076, "cells": 125, "mean_from_the_stack_with_no_layer": 0.014}, "r2SCAN": {"vacuum_step_hafnia_less_silica_eV": -1.084, "slab_gap_eV": 3.977, "highest_filled_state_shares": {"O": 0.94, "Si": 0.01, "Hf": 0.03, "Ta": 0.0, "Y": 0.01}, "lowest_empty_state_shares": {"O": 0.33, "Si": 0.0, "Hf": 0.11, "Ta": 0.56, "Y": 0.0}, "threshold_shift_V": 0.63, "largest_force_left_eV_per_angstrom": 0.085, "dopants": {"Ta": {"effective_coordination_number": 4.88, "oxygen_bond_angstrom": 1.931, "share_of_its_oxygens_on_Si": 0.05, "share_of_its_oxygens_on_Hf": 0.95}, "Y": {"effective_coordination_number": 5.0, "oxygen_bond_angstrom": 2.259, "share_of_its_oxygens_on_Si": 0.47, "share_of_its_oxygens_on_Hf": 0.53}}, "Si_O_Si_bridges": 42, "oxygens_on_one_Si": 12, "O_O_bonds": 0}, "structure_from_the_learned_potentials": {"cell_angstrom": [10.5, 10.5, 30.0], "elements": "O O Si Si Si O O O Si O O Si O O Si O Si O Si Si O O O O O Si O Si O O O O Si O Si Si O O Si O O O O Si O O O O O O Si O O Si O O O O O O Si O Si O Si Si O O O Si Si O O O O O O O Hf O O Hf O Hf O Hf Hf O Hf O Hf Hf O O Hf O O O Hf O O O O O O Hf O O Hf O O Hf O O Hf O Hf O Hf O Hf Hf Hf O Hf O Hf O O O Hf O O O O O O O O O Hf O O Hf Ta Ta O Y O O O O Y O O O O O Y O O O Ta O Ta O Y O", "tags": "111000111001100110111010000111100000001000100111101011110011111010111000221111211121221112211211222122211221112111112111122122111212121122111112111111111111111111111111", "positions_angstrom": [[2.532, 10.469, 10.61], [9.921, 1.268, 10.271], [0.166, 5.536, 10.949], [5.177, 0.056, 7.038], [10.236, 8.836, 7.424], [8.065, 0.122, 8.738], [3.023, 3.911, 12.956], [3.626, 10.412, 12.993], [6.521, 8.664, 15.791], [1.141, 4.42, 7.818], [4.697, 5.555, 5.858], [1.391, 3.9, 13.091], [6.075, 7.541, 14.796], [2.021, 5.082, 5.453], [1.091, 3.98, 6.252], [1.775, 8.585, 12.425], [5.182, 0.367, 12.869], [6.965, 6.523, 7.001], [9.264, 10.306, 9.804], [4.77, 4.934, 9.618], [1.08, 6.146, 9.745], [5.476, 10.496, 8.601], [7.943, 6.668, 9.413], [4.266, 1.364, 6.639], [8.49, 2.088, 7.009], [3.159, 6.142, 5.984], [2.283, 10.496, 5.668], [5.565, 1.224, 9.714], [0.986, 5.331, 12.356], [1.713, 2.508, 10.177], [7.597, 5.001, 11.75], [9.384, 10.019, 6.628], [2.674, 8.983, 6.182], [4.204, 9.258, 6.759], [2.622, 1.268, 6.652], [8.585, 3.684, 6.665], [8.774, 4.814, 7.845], [2.877, 6.382, 7.571], [2.655, 1.303, 9.7], [6.706, 0.15, 6.432], [2.934, 7.616, 5.3], [1.292, 8.655, 7.013], [5.539, 0.836, 11.322], [8.154, 0.487, 7.159], [1.854, 2.555, 6.073], [8.723, 9.576, 11.118], [3.196, 4.688, 9.46], [5.298, 9.46, 16.498], [5.003, 4.124, 11.073], [9.471, 7.399, 7.232], [4.42, 4.621, 12.562], [7.084, 4.106, 6.074], [6.773, 7.38, 11.708], [0.248, 2.552, 10.812], [6.731, 2.311, 9.724], [4.237, 8.569, 11.283], [10.009, 3.853, 5.819], [5.543, 4.683, 8.221], [0.854, 3.895, 14.583], [9.524, 6.624, 11.383], [7.929, 6.396, 11.006], [5.084, 6.48, 9.982], [2.961, 9.46, 11.83], [2.164, 1.002, 8.211], [5.132, 7.254, 11.408], [2.068, 5.464, 8.634], [10.102, 4.042, 10.509], [4.115, 1.948, 9.575], [8.19, 1.41, 12.758], [8.352, 6.4, 7.864], [6.032, 5.204, 6.748], [10.206, 9.215, 9.005], [9.409, 3.292, 23.056], [1.903, 10.152, 22.437], [9.088, 9.676, 20.101], [9.016, 6.858, 14.704], [8.178, 3.026, 18.515], [1.691, 1.571, 21.068], [3.346, 8.553, 22.885], [1.403, 6.115, 18.445], [7.437, 6.922, 22.125], [9.431, 6.841, 16.65], [9.987, 8.636, 24.7], [5.984, 3.704, 21.79], [1.934, 1.558, 24.362], [3.114, 1.516, 22.699], [5.513, 7.062, 20.553], [6.688, 6.0, 19.142], [8.14, 10.054, 12.933], [4.163, 3.334, 22.852], [8.72, 1.373, 22.851], [7.982, 8.588, 18.911], [2.747, 2.813, 19.01], [6.844, 4.708, 23.596], [5.908, 10.452, 21.739], [3.628, 5.364, 16.7], [9.8, 6.986, 22.815], [7.246, 7.699, 24.627], [5.971, 6.572, 23.675], [8.339, 10.318, 17.717], [9.914, 10.127, 22.56], [1.538, 3.508, 22.562], [2.014, 8.604, 24.516], [6.788, 1.911, 22.261], [5.165, 2.848, 17.38], [0.66, 6.879, 24.275], [1.757, 6.768, 22.577], [6.329, 5.023, 16.332], [5.235, 4.9, 17.962], [4.173, 6.368, 19.16], [1.926, 4.983, 24.585], [4.792, 1.843, 19.12], [0.864, 3.05, 17.197], [1.959, 0.474, 16.278], [3.344, 9.571, 16.758], [2.478, 5.225, 20.805], [8.753, 5.196, 22.817], [3.487, 0.475, 18.285], [1.434, 3.535, 20.47], [8.153, 3.715, 14.786], [0.488, 10.36, 20.776], [3.057, 5.129, 22.876], [0.546, 3.341, 24.256], [1.102, 8.471, 20.243], [8.416, 8.496, 23.222], [9.929, 1.376, 24.544], [8.496, 1.243, 19.223], [10.252, 4.421, 20.146], [4.43, 1.222, 21.036], [7.413, 10.289, 23.22], [8.565, 4.888, 19.193], [9.95, 5.166, 24.597], [9.436, 1.544, 20.976], [5.43, 8.344, 22.438], [5.017, 5.613, 21.914], [0.356, 0.795, 18.824], [3.975, 6.719, 23.937], [4.341, 10.477, 23.123], [7.796, 4.441, 21.117], [6.384, 8.852, 20.108], [9.872, 3.494, 15.8], [2.767, 8.17, 18.076], [7.556, 7.974, 16.917], [0.721, 10.226, 24.15], [1.733, 1.576, 17.815], [9.311, 10.164, 15.959], [9.276, 4.917, 17.147], [7.136, 5.806, 14.219], [9.116, 6.957, 18.783], [0.785, 6.27, 15.813], [6.204, 9.654, 13.069], [7.55, 9.867, 15.199], [6.953, 2.876, 11.814], [3.617, 8.069, 20.889], [9.843, 9.653, 14.13], [6.58, 0.917, 19.714], [10.362, 8.721, 16.597], [2.593, 8.094, 15.51], [6.186, 2.95, 15.406], [5.596, 4.206, 13.588], [0.604, 2.643, 12.405], [5.497, 1.616, 13.819], [2.325, 6.633, 16.828], [9.622, 1.47, 15.927], [2.278, 7.049, 19.89], [5.332, 3.682, 19.864], [0.684, 7.845, 14.066], [4.419, 6.25, 12.504]]}, "structure_after_r2SCAN": {"cell_angstrom": [10.5, 10.5, 30.0], "elements": "O O Si Si Si O O O Si O O Si O O Si O Si O Si Si O O O O O Si O Si O O O O Si O Si Si O O Si O O O O Si O O O O O O Si O O Si O O O O O O Si O Si O Si Si O O O Si Si O O O O O O O Hf O O Hf O Hf O Hf Hf O Hf O Hf Hf O O Hf O O O Hf O O O O O O Hf O O Hf O O Hf O O Hf O Hf O Hf O Hf Hf Hf O Hf O Hf O O O Hf O O O O O O O O O Hf O O Hf Ta Ta O Y O O O O Y O O O O O Y O O O Ta O Ta O Y O", "tags": "111000111001100110111010000111100000001000100111101011110011111010111000221111211121221112211211222122211221112111112111122122111212121122111112111111111111111111111111", "positions_angstrom": [[2.642, 10.558, 10.617], [9.974, 1.286, 10.236], [0.204, 5.548, 10.945], [5.177, 0.056, 7.038], [10.236, 8.836, 7.424], [8.065, 0.122, 8.738], [3.156, 3.954, 12.91], [3.761, 10.421, 12.988], [6.801, 8.685, 15.707], [1.141, 4.42, 7.818], [4.697, 5.555, 5.858], [1.527, 3.918, 13.04], [6.377, 7.569, 14.691], [2.021, 5.082, 5.453], [1.091, 3.98, 6.252], [1.917, 8.603, 12.326], [5.301, 0.419, 12.829], [6.965, 6.523, 7.001], [9.289, 10.328, 9.787], [4.787, 4.982, 9.609], [1.071, 6.166, 9.716], [5.476, 10.496, 8.601], [7.992, 6.684, 9.409], [4.266, 1.364, 6.639], [8.49, 2.088, 7.009], [3.159, 6.142, 5.984], [2.283, 10.496, 5.668], [5.598, 1.261, 9.669], [1.078, 5.343, 12.316], [1.748, 2.563, 10.12], [7.685, 5.051, 11.751], [9.384, 10.019, 6.628], [2.674, 8.983, 6.182], [4.204, 9.258, 6.759], [2.622, 1.268, 6.652], [8.585, 3.684, 6.665], [8.774, 4.814, 7.845], [2.877, 6.382, 7.571], [2.708, 1.363, 9.67], [6.706, 0.15, 6.432], [2.934, 7.616, 5.3], [1.292, 8.655, 7.013], [5.594, 0.896, 11.276], [8.154, 0.487, 7.159], [1.854, 2.555, 6.073], [8.778, 9.602, 11.112], [3.206, 4.743, 9.498], [5.568, 9.472, 16.399], [5.098, 4.175, 11.043], [9.471, 7.399, 7.232], [4.553, 4.679, 12.544], [7.084, 4.106, 6.074], [6.848, 7.432, 11.66], [0.301, 2.568, 10.798], [6.78, 2.33, 9.643], [4.373, 8.646, 11.228], [10.009, 3.853, 5.819], [5.543, 4.683, 8.221], [1.041, 3.915, 14.546], [9.591, 6.659, 11.388], [8.0, 6.443, 11.0], [5.128, 6.527, 9.942], [3.095, 9.515, 11.791], [2.164, 1.002, 8.211], [5.22, 7.303, 11.364], [2.068, 5.464, 8.634], [10.123, 4.052, 10.531], [4.163, 2.013, 9.511], [8.324, 1.499, 12.683], [8.352, 6.4, 7.864], [6.032, 5.204, 6.748], [10.206, 9.215, 9.005], [9.718, 3.25, 22.944], [2.212, 10.111, 22.325], [9.387, 9.667, 20.012], [9.268, 6.886, 14.649], [8.539, 3.025, 18.39], [1.989, 1.537, 20.969], [3.654, 8.511, 22.774], [1.696, 6.135, 18.311], [7.742, 6.89, 22.013], [9.729, 6.861, 16.582], [10.296, 8.595, 24.588], [6.293, 3.665, 21.687], [2.242, 1.516, 24.25], [3.423, 1.474, 22.587], [5.805, 7.047, 20.46], [6.963, 5.976, 19.06], [8.3, 10.149, 12.926], [4.471, 3.293, 22.74], [9.029, 1.332, 22.739], [8.263, 8.604, 18.828], [3.042, 2.792, 18.929], [7.153, 4.667, 23.484], [6.211, 10.423, 21.634], [3.923, 5.369, 16.577], [10.108, 6.945, 22.703], [7.555, 7.658, 24.515], [6.28, 6.531, 23.563], [8.643, 10.308, 17.637], [10.223, 10.086, 22.449], [1.847, 3.467, 22.45], [2.323, 8.562, 24.404], [7.093, 1.871, 22.156], [5.428, 2.857, 17.287], [0.969, 6.837, 24.164], [2.066, 6.726, 22.465], [6.599, 5.038, 16.265], [5.502, 4.897, 17.875], [4.446, 6.357, 19.068], [2.235, 4.942, 24.473], [5.079, 1.82, 19.016], [1.132, 3.079, 17.154], [2.223, 0.498, 16.155], [3.606, 9.582, 16.613], [2.762, 5.183, 20.683], [9.062, 5.154, 22.705], [3.773, 0.484, 18.143], [1.701, 3.507, 20.366], [8.387, 3.714, 14.747], [0.802, 10.324, 20.666], [3.366, 5.087, 22.764], [0.854, 3.299, 24.144], [1.422, 8.458, 20.124], [8.725, 8.454, 23.11], [10.238, 1.334, 24.432], [8.804, 1.242, 19.121], [10.535, 4.457, 20.09], [4.727, 1.184, 20.922], [7.722, 10.248, 23.108], [8.859, 4.896, 19.102], [10.259, 5.125, 24.485], [9.744, 1.536, 20.871], [5.739, 8.302, 22.326], [5.322, 5.583, 21.805], [0.66, 0.794, 18.73], [4.284, 6.678, 23.825], [4.65, 10.435, 23.012], [8.088, 4.405, 21.01], [6.671, 8.851, 20.024], [10.092, 3.485, 15.774], [3.076, 8.174, 17.932], [7.839, 7.994, 16.831], [1.03, 10.184, 24.038], [2.02, 1.587, 17.705], [9.602, 10.167, 15.875], [9.545, 4.952, 17.071], [7.399, 5.791, 14.177], [9.389, 6.97, 18.7], [1.057, 6.298, 15.713], [6.365, 9.749, 13.045], [7.812, 9.906, 15.137], [7.063, 2.923, 11.698], [3.912, 8.039, 20.786], [10.064, 9.701, 14.032], [6.886, 0.918, 19.584], [10.681, 8.735, 16.482], [2.874, 8.113, 15.372], [6.392, 2.964, 15.316], [5.742, 4.269, 13.552], [0.735, 2.653, 12.374], [5.607, 1.676, 13.766], [2.626, 6.649, 16.69], [9.903, 1.47, 15.875], [2.576, 7.007, 19.78], [5.62, 3.649, 19.771], [0.884, 7.863, 13.994], [4.503, 6.305, 12.464]]}, "run_times": ["melt and quench of 2 cells with the learned potential PET-MAD, 64 runs (168 atoms): 2,266 to 6,217 s each on 4 vCPUs (AMD EPYC, Intel Xeon).", "r²SCAN relaxation, 128 runs (168 atoms): 132 to 744 s each on 16 vCPUs (AMD EPYC, Intel Xeon).", "HSE06 single point, 4 runs (168 atoms): 416 to 631 s each on 16 vCPUs (AMD EPYC)."]}